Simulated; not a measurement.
{"material": "amorphous Ga₁₉S₈₁", "family": "infrared chalcogenide glasses", "design": {"base": "S", "second": "Ga", "second_percent": 19, "third": null, "third_percent": 0, "fourth": null, "fourth_percent": 0}, "nominal_atomic_percent": {"Ga": 19.0, "S": 81.0}, "method": "One cell of this glass. A learned potential (a NEP) made a melt of about 100 atoms at 1400 K. The DFT code then cooled it on r²SCAN+rVV10's own forces, from 1200 to 300 K at 14 K/ps under 0.3 GPa, at Γ, with large-core PAW datasets, a cutoff of 300 eV, a smearing of 0.15 eV, steps of 7 fs and a loose convergence of the electrons. It then relaxed the atoms and the volume at 0 K, with its usual datasets. One cell's values scatter about the glass's. The load was chosen to bring six trial glasses near their measured densities when a learned potential cooled them. So fast a quench leaves more disorder than a real glass has, and the composition may really crystallise or unmix. The DFT code calculated the cells in r²SCAN+rVV10 at Γ, without spin. A cell counts as relaxed if no force is over 0.15 eV/Å. A learned potential proposes how the ions follow a strain or a field, and directions in which it slides are pinned. That can leave one cell's modulus a fifth too high. The moduli are Voigt's averages, an upper bound. Neighbours are counted within 0.4 Å of the sum of their covalent radii but not across four-membered rings, and their means are over the atoms. The mean bond length averages each kind of bond's median. The formation energy is from the elements' crystals, in the same build and at the same cutoff but on their own k-meshes, with no correction. The electrons' responses are plain r²SCAN's. ε∞ and the Born charges are by perturbation theory, on a shifted 2×2×2 mesh. The spectrum is the DFT code's, of independent electrons on a 2×2×2 mesh, with the empty bands raised by HSE06's shift. Tauc's line is fitted where α is 100,000 to 400,000 per cm. The index is at 1550 nm, from that spectrum alone. The index leaves out the defects' absorption, below the Tauc gap or under 0.25 eV in r²SCAN. From that cut up to the foot of the range of Tauc's fit, or to 0.2 eV above the cut if that is higher, ε₂ is capped by a curve of Tauc's form, (1 − cut/E)², which is scaled to meet the spectrum there, so that ε₂ falls to zero with no step. That shape is a choice. The cut, and the share of ε₂ that the cap keeps, are the whole glass's. A nearly gapless cell's index can be a fifth from the others'.", "check_against_measurements": "None of these values has been checked against measurements.", "atoms_in_the_cell": {"Ga": 20, "S": 83}, "density_g_per_cm3": 2.529, "youngs_modulus_gpa": null, "mean_coordination": 2.563, "mean_bond_length_angstrom": 2.21, "formation_energy_ev_per_atom": -0.266, "static_dielectric_constant": 6.878, "refractive_index": 2.105, "tauc_gap_ev": 2.292, "bulk_modulus_gpa": null, "shear_modulus_gpa": null, "electronic_dielectric_constant": 4.83, "hse06_gap_between_levels_at_gamma_ev": 1.546, "failures": [], "structure_relaxed_by_dft": {"cubic_cell_side_angstrom": 13.861, "positions_angstrom": {"Ga": [[10.33, 6.368, 2.299], [6.835, 8.867, 12.878], [11.718, 13.406, 5.653], [7.24, 4.369, 0.843], [2.234, 9.449, 6.366], [9.034, 6.982, 13.373], [1.387, 0.015, 11.91], [3.146, 10.545, 12.843], [13.591, 11.335, 4.449], [5.322, 2.866, 6.73], [12.744, 10.417, 7.073], [7.168, 8.092, 9.537], [2.507, 9.843, 2.5], [1.011, 11.021, 10.013], [4.286, 10.316, 9.259], [9.658, 3.283, 3.527], [9.58, 1.775, 0.459], [0.32, 12.137, 0.937], [6.77, 11.753, 10.976], [7.234, 5.309, 7.66]], "S": [[1.515, 5.724, 4.948], [13.08, 0.256, 1.171], [12.003, 5.477, 5.119], [6.92, 9.946, 4.54], [4.854, 8.134, 10.009], [10.384, 3.847, 13.7], [7.12, 10.504, 2.571], [13.434, 6.654, 11.182], [13.052, 2.786, 12.973], [3.442, 2.854, 5.339], [12.342, 1.619, 4.89], [10.31, 6.563, 5.469], [8.685, 4.712, 12.894], [0.121, 4.522, 13.56], [5.176, 1.071, 8.048], [9.888, 1.275, 2.592], [7.151, 4.04, 5.724], [10.537, 10.021, 7.0], [4.789, 13.007, 2.734], [11.512, 9.605, 10.055], [0.938, 8.231, 2.358], [11.643, 4.597, 3.253], [7.528, 10.443, 9.211], [7.073, 11.17, 13.164], [10.314, 0.056, 7.385], [4.079, 9.845, 0.898], [8.113, 4.292, 9.476], [9.154, 11.583, 0.062], [2.363, 2.315, 9.538], [3.626, 4.554, 4.298], [11.251, 3.342, 8.351], [5.262, 8.766, 4.555], [0.517, 8.881, 0.432], [6.585, 0.818, 4.817], [1.209, 5.122, 6.745], [5.999, 10.901, 7.888], [7.213, 2.019, 0.535], [10.306, 7.927, 3.927], [11.804, 5.298, 8.565], [4.817, 8.153, 12.079], [4.89, 13.555, 4.793], [0.471, 1.334, 13.769], [6.703, 12.545, 2.338], [7.476, 13.77, 10.42], [6.685, 5.313, 10.56], [12.861, 2.063, 8.221], [8.933, 2.972, 5.704], [1.93, 6.672, 8.12], [0.964, 5.25, 11.837], [8.353, 5.032, 2.7], [4.466, 11.666, 11.083], [2.676, 4.223, 2.409], [8.093, 13.205, 5.038], [10.519, 8.653, 8.565], [8.593, 12.862, 6.952], [13.384, 9.479, 9.08], [10.215, 0.635, 12.469], [11.466, 11.854, 4.002], [8.538, 8.253, 11.414], [3.359, 7.6, 7.035], [5.887, 0.776, 11.465], [3.115, 0.937, 8.229], [4.929, 4.376, 10.033], [2.769, 1.756, 11.482], [7.532, 7.47, 7.439], [11.049, 7.184, 0.353], [6.563, 2.403, 12.349], [13.684, 12.449, 6.547], [0.091, 13.009, 10.353], [0.131, 9.21, 5.498], [7.334, 7.671, 0.812], [4.041, 3.499, 1.129], [13.686, 2.192, 6.335], [4.863, 4.856, 8.001], [1.403, 11.862, 2.991], [1.806, 9.494, 11.405], [3.651, 10.117, 4.587], [12.912, 10.349, 0.474], [11.716, 5.733, 10.619], [10.4, 12.44, 12.66], [5.155, 5.157, 0.524], [2.256, 12.593, 13.588], [2.466, 11.023, 8.078]]}}, "notes_on_the_results": {"why_null": "Values of youngs_modulus_gpa, bulk_modulus_gpa and shear_modulus_gpa that aren't known to be sound are left out."}, "run_times": ["melt and quench on a learned NEP in LAMMPS, and an anneal on PET-MAD-S 1.6, of which only 4 hot melts are used here, 6 runs (97 to 104 atoms): 1,184 to 1,416 s each on 4 vCPUs (AMD EPYC).", "r²SCAN+rVV10 dynamics in the DFT code, for one of a quench's four stages, 16 runs (97 to 104 atoms): 266 to 400 s each on one H100.", "r²SCAN+rVV10 relaxation, 4 runs (97 to 104 atoms): 71 to 143 s each on 8 vCPUs (Intel Xeon).", "r²SCAN optical spectrum and HSE06 levels in the DFT code, 4 runs (97 to 104 atoms): 50 to 192 s each on 16 vCPUs (AMD EPYC, Intel Xeon).", "r²SCAN+rVV10 elastic constants in the DFT code, with the ions' moves proposed by the learned potential PET-MAD-S 1.6, 4 runs (97 to 104 atoms): 216 to 247 s each on 16 vCPUs (AMD EPYC, Intel Xeon).", "r²SCAN response to a field in the DFT code, 4 runs (97 to 104 atoms): 14 to 18 s each on one H100.", "r²SCAN+rVV10 force constants in the DFT code, along moves proposed by the learned potential PET-MAD-S 1.6, 4 runs (97 to 104 atoms): 141 to 255 s each on 16 vCPUs (AMD EPYC, Intel Xeon)."]}